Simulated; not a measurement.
{"title": "Selective deposition: Hf(NMe₂)₄ [tetrakis(dimethylamido)hafnium] on a layer of the inhibitor PhNMe₂ [N,N-dimethylaniline] on bare W(110)", "layer": {"each_molecule_binds_by": "PhNMe₂ → C₈H₁₀N* + ½ H₂", "molecules_in_the_full_cell": 3, "molecules_per_nm2": 2.0, "note": "The layer is taken as given here, whether or not it would form and last at a process's temperature."}, "notation": "A star marks what is bound to the surface, and an inhibitor's group is written as its formula in square brackets.", "series": [{"series": "Selective deposition: Hf(NMe₂)₄ [tetrakis(dimethylamido)hafnium] on a layer of PhNMe₂ [N,N-dimethylaniline] on each surface", "what_changes": "the surface"}, {"series": "Selective deposition: each precursor on a layer of PhNMe₂ [N,N-dimethylaniline] on bare W(110)", "what_changes": "the precursor"}, {"series": "Selective deposition: Hf(NMe₂)₄ [tetrakis(dimethylamido)hafnium] on a layer of each inhibitor on bare W(110)", "what_changes": "the inhibitor"}], "method": {"slab": "The slab was cut from the bulk crystal, with 4 atomic layers. The lowest 2 are held at the bulk's places. Its pattern was then repeated in a wider cell. Learned potentials proposed the layer's packing. For this record DFT relaxed all but the 42 held atoms of the slab's 141 (W₈₄C₂₄H₃₀N₃), in a periodic cell of 12.94 by 12.94 Å at 118° (1.48 nm²) that is 30 Å high. Those atoms and that height are the full layer's.", "dft": "Plane-wave PAW DFT, with a cutoff of 510 eV (around which the plane waves fade out), a 2×2 mesh of k-points shifted from Γ by 0.5 and 0.5 of a step, Gaussian smearing of 0.2 eV and a dipole correction. Each gas is one molecule in a box, at the same cutoff. Structures were converged on r²SCAN+rVV10's own forces, to 0.05 eV/Å, or at worst 0.1, unless a doubt says otherwise, by our optimiser, in which a learned potential only chooses the next point. Each energy is then a single point with a search for lower electronic states, magnetic ones included. The values in optB88-vdW and rev-vdW-DF2 are such single points on r²SCAN+rVV10's structures, and not those methods' own minima or saddles.", "search": "The structures were proposed by the potential PET-MAD (PET-MAD-S 1.6, learned from r²SCAN without spin), with D3(BJ) added. For binding, the whole precursor was dropped on the layer from up to 32 starts, and the lowest were briefly annealed with the layer. A reaction's own start counts as bound too, unless the potential's way in to it has a hump that would hinder it. A lower start behind such a hump is noted, or listed as a reaction if it binds by over 1.8 eV. Each search's energies count from the lowest, in DFT, of a few forms of the layer alone, among them any lower one that it had itself made. These reactions were searched, unless a note says otherwise: the sort that is fastest on the clean face and up to two others, at the roomiest places that the layer leaves, and the likeliest of a few sorts of attack on the inhibitor. For each, the precursor was lowered into the layer from up to 32 starts, held with its bonds half made, and annealed. The lowest structures were climbed to saddles, or scanned along those bonds. Where the top was low, the precursor was also drawn back out by stages, to look for a higher point on its way in. DFT then converged the best path's top and its products, but didn't follow the path between them. A saddle has a negative curvature in DFT along the reacting bonds, and may have soft unstable motions besides. Where none was reached, the top is a structure that springs held, without the springs' energy, which can lie above or below the true saddle. Where the way in has a top too, the values are for the one whose free energy at 500 K is estimated to be higher, and each rate takes whichever is higher by its own method and temperature. A second learned potential also annealed some of the best structures, and its structure is used where DFT found that clearly lower. A lower pose or path, or another reaction altogether, may exist.", "states": "All of these are r²SCAN+rVV10's, unless a key names another method. An atom's number is its place in the cell, and a bonded neighbour is any atom within about 1.3 times the sum of the covalent radii, which at a saddle can be a mere contact. Energies count from the surface before the step, with any arriving gas far away. The dipole is the whole cell's, and is positive where its positive end is on top. The room above a site is the mean distance to the inhibitors' nearest heavy atom from points 1.5, 3 and 4.5 Å above it, each counted up to 6 Å. Positions are those of the precursor and the atoms that hold it, with the vacuum along +z.", "rates": "Rates are by transition-state theory, from each named method's energies on r²SCAN+rVV10's structures, with a value for each temperature. The spread is the range of the methods' logarithms. rev-vdW-DF2 and optB88-vdW are close kin, so their agreement shows little. Gases are ideal, with their translation, rigid rotation, symmetry number and spin. Estimated vibrations come from a rule of ours, which turns a gas's rigid motions into soft vibrations and is fitted to calculated ones, so their prefactors are only typical ones. On 919 calculated states, most of them outside that fit, it misses the free energy's thermal part by 12% on average (about 13-fold in a rate at 280 °C), and by far more with bulky ligands, so it's shifted to match a like calculated state where there is one. For a bulky precursor that is bonded or reacting on an insulator's layer, that shift instead comes from fits of ours to how tightly its structure is held, made on about 4,000 calculated states. With each face left out in turn, they miss those states' thermal part by 5% on average (about threefold in a rate at 250 °C). They're less sure in the most crowded states, and at a top that is no saddle. On a conductor's layer the same fits are used, and are less sure, since they were made on insulators. They're corrected there by half of their mean miss on the clean face, for that precursor or else for others. Every site is taken to cover 0.2 nm², to match the calculated one, to ignore its neighbours and to trap each molecule that strikes it while it's empty. Desorption follows from that by detailed balance. “At once” marks a constant over kT/h, about 10¹³ s⁻¹, where this theory fails and no spread is given. A reaction's rate is how fast an unreacted site is converted for good, if that were its only reaction. A product can fall back until its by-product leaves, or until a further step uses it up, which is assumed to take a second. Only the time that a site spends unreacted is counted, so a rate can exceed that step's. An H atom that splits off an arriving molecule on a metal is assumed not to return. The rate includes the wait for a molecule, so it can't exceed the collisions, and methods that all reach that limit may still differ on the barrier. Tunnelling, other conformers and a weakly bound molecule's free gliding are left out, so the spread isn't the whole error. These are single steps on an ideal face, and not rates of growth."}, "known_errors": ["This method's transition states missed our check against measurements: r²SCAN+rVV10 put 18 of 19, mostly of small molecules on silicon and metals, lower against the gas than experiments do, and was off by 0.38 eV on average (76% of their mean size, or 3.7 decades in a rate at 250 °C), and rev-vdW-DF2 by 0.30 eV (59%). A second check judged r²SCAN+rVV10's mean errors by pass marks that we fixed beforehand. Its measurements are mostly of small molecules, and its desorptions mostly of weakly bound ones, near 200 K. The 55 free-energy barriers to desorption from metals were 22% off, mostly too high, which passes, but is no better than guessing one value for all (rev-vdW-DF2 was 30% off, mostly too low, and misses). Without Au and Ag r²SCAN+rVV10's error is 32%, which would miss. The 31 on bare oxides and graphite were 18% off, which passes (rev-vdW-DF2 was 29% off, and misses). The 20 prefactors of desorption were 1.5 decades off, mostly too high, which only just passes, but is no better than guessing one value for all. The 16 free-energy barriers to a first reaction on metals were 26% off, mostly too low, which misses (rev-vdW-DF2 was 26% off, mostly too low, and misses). The 14 free-energy barriers to a layer's decomposition on metals were 51% off, mostly too high, which misses, and is no better than guessing one value for all (rev-vdW-DF2 was 50% off, and misses). The worst was four times too high, in a perfect layer that left its fragments no free site, and 3 more layers gave no value. The 10 chances that a precursor reacts at a collision were 4.2 decades off, too high in 8, which misses, and is no better than guessing one value for all (rev-vdW-DF2 was 4.0 decades off, too high in 8, and misses). About half of those references are our estimates from the dose that saturates a face, whereas the calculation is for its best site. The 12 chances that H₂ or CH₄ reacts at a collision with a metal were 1.6 decades off, too high in 12, which passes (rev-vdW-DF2 was 1.0 decades off, too high in 10, and passes). The 43 full layers' densities were 27% off, which misses. On metals the outcome was right for 42 of 43 molecules that react on heating, and 18 of 27 that leave whole, which misses. Another 5 of its slowest cases hadn't ended. No rate was checked for a precursor of Mo, Ru or Hf, on a native oxide, or for any precursor on a layer.", "The layer is one packing in a small periodic cell, on an ideal slab, and a missing molecule repeats in every cell. A real layer has a range of gaps, and boundaries and dirt, and can spread aside to make room. A co-reactant can also change it, as by hydrolysing a silane's remaining ligands. So these numbers don't say whether a real film grows. No barrier in a layer has been checked against a measurement.", "Forty cases on layers were searched again, from another seed and with twice the effort. In r²SCAN+rVV10, 76 bound states moved by 0.06 eV on average (5% of the binding), and three were lower by 0.2 to 0.9 eV. 126 reactions' tops moved by 0.15 eV (13% of their mean distance from the gas's level): 12 were lower by 0.2 to 1.3 eV, and 14 higher by 0.2 to 1.0. So the fastest rate at 250 °C moved over a hundredfold on 17 of 75 faces. Both searches share their potentials and their rules for sites, and can miss the same path.", "Outside the rates, energies are electronic ones, extrapolated to no smearing, with no zero-point, thermal or entropy terms and no spin–orbit coupling. They hold for this slab and coverage, and the slab's size wasn't varied for this case.", "These are calculated steps on ideal slabs, and no forecast of whether or where a film grows, even where the methods agree. A rule that we built on such steps called 22 of 50 published cases of selective deposition rightly (44%), where always saying “no selectivity” gets 25."], "on_the_full_layer": {"the_layer_alone": {"room_above_the_roomiest_site_Å": 2.4, "work_function_eV": 2.73, "dipole_e_Å": 1.9}, "binding": {"value": {"quantity": "adsorption energy of the whole precursor, which is negative where it binds", "eV": {"r²SCAN+rVV10": -0.91, "optB88-vdW": -1.05, "rev-vdW-DF2": -0.76}, "agreement": "The slab's 3 methods with dispersion agree on the sign, and span 0.29 eV, or 32% of r²SCAN+rVV10's value."}, "held_by": "no bond or hydrogen bond, going by distances", "shortest_distances_Å": {"its N to an inhibitor's H": 2.59}, "height_of_its_Hf_above_the_undisturbed_layer's_highest_heavy_atom_Å": 3.0, "bader_charge_of_the_bound_molecule_e": -0.01}, "reactions": [{"sort": "scission of one of its C–H bonds", "equation": "Hf(NMe₂)₄ → C₈H₂₃HfN₄* + H*, by C–H scission", "outcome": "DFT converged a saddle, which in the learned potential leads from the whole precursor to the products. On the way in between the inhibitors, the potential found no hump that lay above both its own top of the reaction and a level 1.1 eV under the gas.", "values": [{"quantity": "energy of the saddle, from the layer and the gas apart", "eV": {"r²SCAN+rVV10": 0.46, "optB88-vdW": 0.45, "rev-vdW-DF2": 0.72}, "agreement": "The slab's 3 methods with dispersion agree on the sign, and span 0.27 eV, or 59% of r²SCAN+rVV10's value."}, {"quantity": "barrier, from the bound precursor to the saddle", "eV": {"r²SCAN+rVV10": 1.37, "optB88-vdW": 1.5, "rev-vdW-DF2": 1.48}, "agreement": "The slab's 3 methods with dispersion span 0.13 eV, or 9% of r²SCAN+rVV10's value."}, {"quantity": "that top less the same reaction's on the clean face, each from its own reactants apart, in its own cell and at its own best site, which needn't be the same one", "eV": {"r²SCAN+rVV10": 4.08, "optB88-vdW": 3.37, "rev-vdW-DF2": 3.76}, "agreement": "The slab's 3 methods with dispersion agree on the sign, and span 0.71 eV, or 17% of r²SCAN+rVV10's value."}, {"quantity": "reaction energy with all the products on the surface, from the layer and the gas apart", "eV": {"r²SCAN+rVV10": -0.34, "optB88-vdW": -0.32, "rev-vdW-DF2": -0.05}, "agreement": "The slab's 3 methods with dispersion agree on the sign, and span 0.29 eV, or 85% of r²SCAN+rVV10's value."}], "states": [{"state": "the reaction's top", "energy_eV": 0.46, "lengths_Å": {"C172–H178": 1.67, "H178–W73": 1.93, "C172–W73": 3.49}, "height_of_its_Hf_above_the_undisturbed_layer's_highest_heavy_atom_Å": 1.4, "bonded_neighbours_Å": {"W73": "H178 1.93, 10 W at 2.69 to 3.15", "C172": "H177 1.08, H176 1.09, N171 1.32", "H178": "W73 1.93"}, "bader_charges_e": {"W73": 0.19, "C172": 0.64, "H178": -0.3}, "work_function_eV": 2.85, "dipole_e_Å": 1.8}, {"state": "the products on the surface", "energy_eV": -0.34, "lengths_Å": {"C172–H178": 3.61, "H178–W73": 1.88, "C172–W73": 4.13}, "height_of_its_Hf_above_the_undisturbed_layer's_highest_heavy_atom_Å": 1.2, "bonded_neighbours_Å": {"W73": "H178 1.88, 10 W at 2.63 to 3.16", "C172": "H177 1.09, H176 1.10, N171 1.27", "H178": "W73 1.88, W77 1.90"}, "bader_charges_e": {"W73": 0.14, "C172": 0.71, "H178": -0.48}, "work_function_eV": 2.59, "dipole_e_Å": 2.01}], "positions_Å": {"the reaction's top": "W73 7.53 3.26 12.69; C93 10.18 1.70 15.07; Hf142 10.02 1.34 17.42; C143 9.17 -0.63 19.69; N144 8.92 -0.11 18.37; C145 7.77 -0.73 17.78; H146 9.29 -1.73 19.68; H147 8.35 -0.40 20.39; H148 10.09 -0.21 20.11; H149 6.83 -0.47 18.29; H150 7.65 -0.43 16.73; H151 7.85 -1.83 17.78; C152 13.03 0.92 18.44; N153 11.78 0.35 17.97; C154 11.91 -1.09 18.02; H155 12.97 2.01 18.50; H156 13.87 0.66 17.77; H157 13.29 0.54 19.43; H158 12.11 -1.44 19.05; H159 11.00 -1.58 17.67; H160 12.75 -1.45 17.40; C161 10.89 2.94 19.96; N162 10.52 2.95 18.56; C163 10.45 4.30 18.05; H164 11.00 1.92 20.31; H165 11.84 3.46 20.13; H166 10.13 3.44 20.58; H167 10.13 4.31 17.00; H168 11.43 4.81 18.09; H169 9.75 4.94 18.62; C170 7.38 3.02 18.18; N171 7.95 2.33 17.03; C172 7.16 2.20 15.99; H173 7.91 3.95 18.41; H174 7.48 2.37 19.06; H175 6.32 3.25 18.04; H176 6.12 2.51 16.09; H177 7.30 1.39 15.30; H178 7.39 3.12 14.61"}}, {"sort": "scission of its Hf–NMe₂ bond", "equation": "Hf(NMe₂)₄ → Hf(NMe₂)₃* + NMe₂*"}], "not_searched": ["No attack on the inhibitor was searched, since none of the usual sorts suits it and this precursor."], "rates": {"celsius": [150, 250, 350], "gas_pressure_Pa": 10, "log10_collisions_with_a_site_per_second": [4.1, 4.1, 4.0], "the_whole_molecule": {"vibrations": "estimated", "entropy_of_adsorption_J_per_mol_K_at_250_C_and_1_bar": -215, "desorption": {"log10_prefactor_per_second_at_250_C": 19.1, "arrhenius_activation_energy_eV_at_250_C": {"r²SCAN+rVV10": 0.8, "rev-vdW-DF2": 0.65, "optB88-vdW": 0.94}, "log10_rate_constant_per_second": {"r²SCAN+rVV10": [9.5, 11.4, 12.6], "rev-vdW-DF2": [11.3, 12.8, "at once"], "optB88-vdW": [7.9, 10.1, 11.5], "spread": [3.4, 2.7, null]}}, "log10_share_of_sites_taken_if_it_did_not_react": {"r²SCAN+rVV10": [-5.4, -7.3, -8.6], "rev-vdW-DF2": [-7.2, -8.8, -9.8], "optB88-vdW": [-3.8, -6.0, -7.5], "spread": [3.4, 2.8, 2.3]}}, "reactions": [{"equation": "Hf(NMe₂)₄ → C₈H₂₃HfN₄* + H*, by C–H scission", "note": "By r²SCAN+rVV10 at 150 °C its H could return within a second, so its rate holds only if that H is carried off.", "vibrations": "estimated", "over_its_transition_state_from_the_bound_molecule": {"log10_prefactor_per_second_at_250_C": 9.8, "arrhenius_activation_energy_eV_at_250_C": {"r²SCAN+rVV10": 1.18, "rev-vdW-DF2": 1.29, "optB88-vdW": 1.31}, "log10_rate_constant_per_second": {"r²SCAN+rVV10": [-4.3, -1.6, 0.2], "rev-vdW-DF2": [-5.6, -2.6, -0.6], "optB88-vdW": [-5.8, -2.8, -0.8], "spread": [1.5, 1.2, 1.0]}}, "log10_reverse_rate_constant_per_second": {"r²SCAN+rVV10": [3.1, 5.0, 6.3], "rev-vdW-DF2": [3.5, 5.4, 6.6], "optB88-vdW": [3.6, 5.4, 6.6], "spread": [0.5, 0.4, 0.3]}, "log10_chance_that_a_colliding_molecule_reacts_before_it_leaves": {"r²SCAN+rVV10": [-13.8, -13.0, -12.4], "rev-vdW-DF2": [-16.9, -15.5, -14.5], "optB88-vdW": [-13.7, -12.9, -12.3], "spread": [3.2, 2.6, 2.2]}, "log10_rate_per_site_per_second_if_it_were_the_only_reaction": {"r²SCAN+rVV10": [-9.7, -8.9, -8.3], "rev-vdW-DF2": [-12.8, -11.4, -10.4], "optB88-vdW": [-9.6, -8.8, -8.2], "spread": [3.2, 2.6, 2.2]}}, {"equation": "Hf(NMe₂)₄ → Hf(NMe₂)₃* + NMe₂*"}]}}, "on_the_layer_with_one_molecule_missing": {"the_layer_alone": {"room_above_the_roomiest_site_Å": 4.7, "work_function_eV": 3.15, "dipole_e_Å": 1.55}, "binding": {"value": {"quantity": "adsorption energy of the whole precursor, which is negative where it binds", "eV": {"r²SCAN+rVV10": -1.27, "optB88-vdW": -0.92, "rev-vdW-DF2": -0.79}, "agreement": "The slab's 3 methods with dispersion agree on the sign, and span 0.48 eV, or 38% of r²SCAN+rVV10's value."}, "held_by": "bonding of its Hf to the face's W and bonding of its N to the face's W", "shortest_distances_Å": {"its N to the face's W": 2.34, "its Hf to the face's W": 2.98}, "height_of_its_Hf_above_the_undisturbed_layer's_highest_heavy_atom_Å": -0.5, "bader_charge_of_the_bound_molecule_e": -0.32}, "reactions": [{"sort": "scission of one of its C–H bonds", "equation": "Hf(NMe₂)₄ → C₈H₂₃HfN₄* + H*, by C–H scission", "outcome": "DFT converged a saddle, which in the learned potential leads from the whole precursor to the products. On the way in between the inhibitors, the potential found no hump that lay above both its own top of the reaction and a level 1.1 eV under the gas.", "values": [{"quantity": "energy of the saddle, from the layer and the gas apart", "eV": {"r²SCAN+rVV10": -0.85, "optB88-vdW": -0.35, "rev-vdW-DF2": -0.34}, "agreement": "The slab's 3 methods with dispersion agree on the sign, and span 0.51 eV, or 60% of r²SCAN+rVV10's value."}, {"quantity": "barrier, from the bound precursor to the saddle", "eV": {"r²SCAN+rVV10": 0.42, "optB88-vdW": 0.57, "rev-vdW-DF2": 0.45}, "agreement": "The slab's 3 methods with dispersion span 0.15 eV, or 36% of r²SCAN+rVV10's value."}, {"quantity": "that top less the same reaction's on the clean face, each from its own reactants apart, in its own cell and at its own best site, which needn't be the same one", "eV": {"r²SCAN+rVV10": 2.77, "optB88-vdW": 2.57, "rev-vdW-DF2": 2.7}, "agreement": "The slab's 3 methods with dispersion agree on the sign, and span 0.20 eV, or 7% of r²SCAN+rVV10's value."}, {"quantity": "reaction energy with all the products on the surface, from the layer and the gas apart", "eV": {"r²SCAN+rVV10": -2.02, "optB88-vdW": -1.5, "rev-vdW-DF2": -1.46}, "agreement": "The slab's 3 methods with dispersion agree on the sign, and span 0.56 eV, or 28% of r²SCAN+rVV10's value."}], "states": [{"state": "the reaction's top", "energy_eV": -0.85, "lengths_Å": {"C153–H159": 1.44, "H159–W78": 1.79, "C153–W78": 2.48}, "height_of_its_Hf_above_the_undisturbed_layer's_highest_heavy_atom_Å": -0.5, "bonded_neighbours_Å": {"W78": "H159 1.79, C153 2.48, 10 W at 2.68 to 3.20", "C153": "H157 1.08, H158 1.10, N152 1.45, W78 2.48", "H159": "W78 1.79"}, "bader_charges_e": {"W78": 0.23, "C153": 0.15, "H159": -0.14}, "work_function_eV": 2.93, "dipole_e_Å": 1.73}, {"state": "the products on the surface", "energy_eV": -2.02, "lengths_Å": {"C153–H159": 2.77, "H159–W78": 1.91, "C153–W78": 2.32}, "height_of_its_Hf_above_the_undisturbed_layer's_highest_heavy_atom_Å": -0.5, "bonded_neighbours_Å": {"W78": "H159 1.91, C153 2.32, 10 W at 2.63 to 3.21", "C153": "H157 1.09, H158 1.09, N152 1.48, W78 2.32, W66 2.50", "H159": "W78 1.91, W77 1.93, W74 2.03"}, "bader_charges_e": {"W78": 0.4, "C153": -0.06, "H159": -0.49}, "work_function_eV": 2.94, "dipole_e_Å": 1.73}], "positions_Å": {"the reaction's top": "W66 -0.56 8.20 12.83; W78 -3.01 7.14 12.70; W83 -3.28 9.91 12.82; Hf123 -1.21 10.04 15.47; C124 0.14 12.87 16.27; N125 0.15 11.43 16.17; C126 1.18 10.87 17.02; H127 -0.10 13.22 17.29; H128 -0.59 13.30 15.57; H129 1.11 13.30 16.00; H130 1.28 9.79 16.86; H131 2.17 11.32 16.81; H132 0.97 11.02 18.09; C133 -4.25 9.97 16.06; N134 -3.27 10.51 15.12; C135 -3.23 11.96 15.28; H136 -5.26 10.10 15.68; H137 -4.16 10.46 17.03; H138 -4.10 8.91 16.24; H139 -2.28 12.38 14.94; H140 -4.05 12.47 14.70; H141 -3.39 12.26 16.33; C142 -1.73 10.66 18.47; N143 -1.70 9.58 17.50; C144 -2.30 8.44 18.15; H145 -1.31 11.58 18.06; H146 -2.76 10.88 18.80; H147 -1.16 10.40 19.38; H148 -2.37 7.57 17.50; H149 -3.32 8.65 18.51; H150 -1.72 8.13 19.04; C151 0.01 7.35 16.01; N152 -0.91 7.92 15.03; C153 -2.21 7.28 15.05; H154 0.04 6.26 15.93; H155 -0.28 7.61 17.03; H156 1.01 7.74 15.82; H157 -3.00 7.97 15.34; H158 -2.22 6.48 15.80; H159 -2.53 6.20 14.15"}}], "not_searched": ["No further reaction was searched, since in the learned potential the precursor reacts freely with the face itself."], "rates": {"celsius": [150, 250, 350], "gas_pressure_Pa": 10, "log10_collisions_with_a_site_per_second": [4.1, 4.1, 4.0], "the_whole_molecule": {"vibrations": "estimated", "entropy_of_adsorption_J_per_mol_K_at_250_C_and_1_bar": -341, "desorption": {"log10_rate_constant_per_second": {"r²SCAN+rVV10": [10.9, "at once", "at once"], "rev-vdW-DF2": ["at once", "at once", "at once"], "optB88-vdW": ["at once", "at once", "at once"]}}, "log10_share_of_sites_taken_if_it_did_not_react": {"r²SCAN+rVV10": [-6.8, -9.7, -11.6], "rev-vdW-DF2": [-12.4, -14.3, -15.5], "optB88-vdW": [-11.0, -13.1, -14.5], "spread": [5.6, 4.6, 3.9]}}, "reactions": [{"equation": "Hf(NMe₂)₄ → C₈H₂₃HfN₄* + H*, by C–H scission", "note": "By r²SCAN+rVV10 at 250 °C its H could return within a second, so its rate holds only if that H is carried off.", "vibrations": "estimated", "over_its_transition_state_from_the_bound_molecule": {"log10_prefactor_per_second_at_250_C": 13.2, "arrhenius_activation_energy_eV_at_250_C": {"r²SCAN+rVV10": 0.37, "rev-vdW-DF2": 0.4, "optB88-vdW": 0.52}, "log10_rate_constant_per_second": {"r²SCAN+rVV10": [8.8, 9.6, 10.2], "rev-vdW-DF2": [8.4, 9.3, 9.9], "optB88-vdW": [7.0, 8.2, 9.0], "spread": [1.8, 1.4, 1.2]}}, "log10_reverse_rate_constant_per_second": {"r²SCAN+rVV10": [-1.3, 1.4, 3.3], "rev-vdW-DF2": [-0.6, 2.0, 3.8], "optB88-vdW": [-1.0, 1.6, 3.5], "spread": [0.7, 0.6, 0.5]}, "log10_chance_that_a_colliding_molecule_reacts_before_it_leaves": {"r²SCAN+rVV10": [-2.2, -4.2, -5.5], "rev-vdW-DF2": [-8.2, -9.0, -9.6], "optB88-vdW": [-8.1, -8.9, -9.5], "spread": [6.0, 4.8, 4.1]}, "log10_rate_per_site_per_second": {"r²SCAN+rVV10": [2.0, -0.1, -1.4], "rev-vdW-DF2": [-4.0, -4.9, -5.5], "optB88-vdW": [-3.9, -4.9, -5.4], "spread": [6.0, 4.8, 4.1]}}]}}, "run_times": ["annealing of the layer with the learned potential PET-MAD and D3(BJ), 2 runs (122 to 141 atoms): 258 to 484 s each on 16 vCPUs (AMD EPYC).", "search for the precursor's poses on the layer with the learned potential PET-MAD and D3(BJ), 2 runs (159 to 178 atoms): 923 to 1,299 s each on 16 vCPUs (AMD EPYC).", "search for the precursor's reaction in the layer with the learned potential PET-MAD and D3(BJ), 3 runs (159 to 178 atoms): 2,071 to 3,550 s each on 16 vCPUs (AMD EPYC, Intel Xeon).", "r²SCAN+rVV10 relaxation of a molecule in the DFT code, with the learned potential PET-MAD choosing the steps (37 atoms): 169 s on 16 vCPUs (AMD EPYC).", "r²SCAN+rVV10 single point of a molecule in the DFT code, with a search for lower electronic states (37 atoms): 47 s on 16 vCPUs (AMD EPYC).", "r²SCAN+rVV10 relaxation, with the learned potential PET-MAD choosing the steps, 10 runs (122 to 178 atoms): 65 to 1,160 s each on 16 vCPUs (AMD EPYC, Intel Xeon).", "anneals by molecular dynamics, and relaxations with a learned potential, and not DFT, 6 runs (159 to 178 atoms): 143 to 263 s each on one shared H100.", "r²SCAN+rVV10 single point, with a search for lower electronic states, 9 runs (122 to 178 atoms): 916 to 2,747 s each on 16 vCPUs (AMD EPYC, Intel Xeon).", "r²SCAN+rVV10 search for a saddle in the DFT code, with the learned potential PET-MAD choosing the steps, 3 runs (159 to 178 atoms): 306 to 1,384 s each on 16 vCPUs (AMD EPYC, Intel Xeon).", "r²SCAN+rVV10 held relaxation, with the learned potential PET-MAD choosing the steps (178 atoms): 340 s on 16 vCPUs (Intel Xeon).", "rev-vdW-DF2 single point, with a search for lower electronic states, 9 runs (122 to 178 atoms): 490 to 1,512 s each on 16 vCPUs (AMD EPYC, Intel Xeon).", "optB88-vdW single point, with a search for lower electronic states, 9 runs (122 to 178 atoms): 567 to 1,364 s each on 16 vCPUs (AMD EPYC, Intel Xeon).", "rev-vdW-DF2 single point of a molecule in the DFT code, with a search for lower electronic states (37 atoms): 23 s on 16 vCPUs (AMD EPYC).", "optB88-vdW single point of a molecule in the DFT code, with a search for lower electronic states (37 atoms): 24 s on 16 vCPUs (AMD EPYC)."]}